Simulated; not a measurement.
{"formula": "Sr3V2O7", "space_group": "I4/mmm", "property": "quasiparticle band gap", "method": {"name": "G₀W₀ from r²SCAN, without phonons or spin–orbit coupling", "program": "VASP 6.6.1", "known_error": "In our tests on 16 magnetic insulators of 3d metals, G₀W₀ from r²SCAN missed the measured gap, mostly an optical one, by 0.35 eV on average and by 1.1 at worst, and was usually too narrow, but in one more, which r²SCAN leaves nearly without a gap, it was 2.3 eV too narrow."}, "notes": ["The remaining notes are on the crystal's structure and ground state.", "The measured crystal that matches it was made under high pressure, and may be only metastable at normal pressure.", "r²SCAN+U can choose the wrong magnetic order, or give one to a crystal that really has none.", "A U can give moments to a compound with one d electron that really has none, as it does the metal SrVO₃, and VO₂, whose ions really pair."], "caution": "The crystal's structure or ground state is in some doubt; see the notes after the results.", "values": {"band_gap_eV": null}, "structure": {"cell": {"a": 3.917, "c": 19.708}, "sites": [["Sr", "2a", 0, 0, 0], ["Sr", "4e", 0, 0, 0.1802], ["V", "4e", 0, 0, 0.4025], ["O", "2b", 0, 0, 0.5], ["O", "4e", 0, 0, 0.3083], ["O", "8g", 0, 0.5, 0.0953]], "relaxed_in": "r²SCAN+U (U = 1 eV on V)", "starting_structure": "a measured one from the Crystallography Open Database"}, "ground_state": {"method": "r²SCAN+U", "program": "our DFT code", "energy_above_hull_meV_per_atom": 7, "band_gap_eV": 0.5, "magnetic_order": "antiferromagnetic", "kind_of_order_is_decided_in_this_method": false}, "notes_on_the_results": {"notes": ["G₀W₀ gives no result, since VASP's run in r²SCAN ended with no gap, and so would screen the crystal as a metal.", "The remaining notes are on the crystal's structure and ground state.", "The magnetic order is undecided, since a last start reached a state below the one that is given, and no other orders were tried there.", "Against the structure on which the magnetic orders were first compared, the lowest one's relaxation strains the crystal by up to 1.9% and shifts atoms by up to 0.07 Å.", "Relaxed from bonds that are long and short in turn from ion to ion, which the starting structure's symmetry forbids, the crystal reaches a state with parallel spins that lies 43 meV per V below the state that is given, with a gap of about 0.6 eV. That shifts atoms by up to 0.07 Å, and the gain includes any tilts or other moves that come with it. So it would distort, and the values are the undistorted crystal's."]}, "run_times": {"this_property": ["VASP, ground state for G₀W₀, unfinished (24 atoms, 4 k-points): 18 min on 16 vCPUs (AMD EPYC)."]}}